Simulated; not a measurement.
{"material": "amorphous SiO₂/largely crystalline HfO₂ with an oxide layer of 75% Bi and 25% La", "family": "dipole layers between amorphous silica and largely crystalline hafnia", "design": {"dopant": "La", "codopant": "Bi", "share": 75}, "added_cations_1e14_per_cm2": {"Bi": 5.44, "La": 1.81}, "method": "Learned potentials made this structure. NEP89 quenched the two films, and PET-MAD relaxed them, and then, with every mass set to 25 u, melted the middle of the stack at 5000 K, held it at 3200 K for 4.5 ps, cooled it to 1400 K in 9 ps and then to 100 K, and relaxed it. r²SCAN at 500 eV (PAW, Γ point, dipole correction) then relaxed it for up to 12 steps, towards 0.12 eV/Å. Atoms tagged 0 stayed where the potentials put them, and those tagged 2 moved as one body. The undoped stacks' and crystalline oxides' values were calculated beforehand in the DFT code, with the same PAW files. A threshold shift is the vacuum step of a blank, which is the same stack with a layer of HfO₂, less this stack's.", "check_against_measurements": "This method missed its check: for six elements, differences between mean shifts were 0.32 V off, where 0.25 was allowed and predicting no change gives 0.44. That supports a large change's direction, and not its size. The other quantities are unchecked. No measured shift was compared for Bi.", "limits": "There is no silicon channel, gate metal or fixed charge, and the layer was put at the interface by hand. The potentials have no explicit long-range electrostatics. PET-MAD's energies favour large dipoles more than r²SCAN's do, so it probably exaggerates differences between layers. The slab's free faces can set its gap. The melt's height is fixed by an assumed volume for each oxide, which the added thickness mostly repeats.", "note": "This is one small glass. Its step scatters from glass to glass by 0.6 to 1.2 V, depending on the layer, so only the mean of many is a prediction. A state's shares are as the DFT code divides it among the atoms, and another division would give other shares.", "zero_of_the_shifts": "The blank only adds HfO₂ to HfO₂, which should shift nothing, yet its vacuum step lies 0.26 ± 0.05 V from that of the stack with no layer, for an unknown cause. So the zero of these shifts is unsure by about that much, and those from the blank were mostly more negative than the measured ones.", "threshold_shift_of_all_cells_V": {"mean": -0.705, "standard_error": 0.06, "cells": 126, "mean_from_the_stack_with_no_layer": -0.448}, "r2SCAN": {"vacuum_step_hafnia_less_silica_eV": -0.536, "slab_gap_eV": 3.592, "highest_filled_state_shares": {"O": 0.81, "Si": 0.03, "Hf": 0.01, "La": 0.0, "Bi": 0.15}, "lowest_empty_state_shares": {"O": 0.39, "Si": 0.01, "Hf": 0.03, "La": 0.21, "Bi": 0.36}, "threshold_shift_V": -0.26, "largest_force_left_eV_per_angstrom": 0.089, "dopants": {"Bi": {"effective_coordination_number": 3.67, "oxygen_bond_angstrom": 2.201, "share_of_its_oxygens_on_Si": 0.38, "share_of_its_oxygens_on_Hf": 0.57}, "La": {"effective_coordination_number": 5.52, "oxygen_bond_angstrom": 2.463, "share_of_its_oxygens_on_Si": 0.38, "share_of_its_oxygens_on_Hf": 0.46}}, "Si_O_Si_bridges": 43, "oxygens_on_one_Si": 10, "O_O_bonds": 0}, "structure_from_the_learned_potentials": {"cell_angstrom": [10.5, 10.5, 30.0], "elements": "O Si O O Si O O O Si O O O Si Si O O Si O O Si Si Si O O O O O O O Si Si O O Si O Si Si O Si O O O O O O O Si O O Si O Si O Si O Si O O O Si O O O Si O O Si Si O O O O O O Hf O O Hf O Hf O Hf O O Hf O O O O O O Hf O O Hf Hf O O Hf O Hf O O O O O O Hf Hf Hf O Hf O Hf Hf O Hf O O O O Hf O O O Hf Hf O O Hf O O O Hf O O Hf O O O Hf O O O O O La O O Bi O Bi O O O Bi Bi O Bi O La Bi O O", "tags": "11101001111001111000000001101101110011010000100011111010011010010000101122212222121121212211212111112211211111222112112211221221122212111222122111111111111111111111", "positions_angstrom": [[0.062, 8.369, 12.709], [5.46, 6.247, 13.652], [5.961, 6.132, 9.373], [5.727, 4.44, 7.55], [0.883, 7.073, 12.11], [9.86, 3.636, 6.15], [4.069, 10.345, 7.888], [8.423, 4.471, 15.896], [10.381, 9.834, 11.922], [6.853, 3.803, 9.881], [5.842, 7.52, 12.613], [3.89, 1.062, 5.546], [5.192, 7.603, 6.334], [6.014, 1.013, 11.35], [0.889, 4.731, 10.253], [3.185, 5.865, 9.463], [1.564, 6.037, 9.526], [2.062, 2.992, 5.898], [9.553, 6.292, 6.308], [6.739, 4.906, 8.707], [4.602, 10.347, 6.343], [10.162, 10.208, 6.776], [0.714, 2.523, 8.086], [4.682, 3.587, 5.462], [3.867, 2.398, 7.804], [7.496, 7.963, 10.666], [1.432, 10.278, 11.771], [0.279, 1.008, 5.978], [8.861, 2.225, 9.195], [8.532, 8.683, 9.605], [3.622, 2.554, 6.185], [1.242, 7.285, 10.534], [5.318, 1.601, 12.648], [5.969, 8.318, 11.192], [6.201, 0.14, 6.511], [4.479, 6.776, 9.178], [7.815, 5.933, 15.757], [0.53, 1.698, 10.541], [4.22, 1.172, 8.83], [0.659, 3.685, 12.827], [7.399, 4.626, 5.574], [4.439, 8.884, 5.636], [8.222, 4.952, 8.021], [5.248, 6.187, 5.539], [5.488, 1.285, 9.811], [1.017, 6.368, 8.015], [5.783, 4.693, 5.957], [9.318, 7.638, 8.643], [5.527, 10.368, 18.818], [10.478, 4.464, 11.608], [2.953, 0.975, 9.853], [1.993, 1.192, 11.124], [2.159, 6.746, 12.995], [8.778, 4.847, 6.474], [6.084, 9.889, 11.567], [7.301, 9.563, 7.013], [8.658, 9.953, 6.235], [9.359, 0.024, 12.927], [10.169, 5.977, 12.197], [10.303, 7.266, 7.399], [7.506, 1.678, 11.341], [10.142, 0.188, 8.33], [4.367, 7.405, 7.704], [8.06, 2.886, 10.421], [7.586, 9.566, 8.616], [0.325, 8.695, 6.745], [10.347, 1.604, 9.097], [0.586, 2.57, 6.47], [9.043, 3.825, 11.278], [6.732, 8.081, 6.611], [9.581, 9.485, 10.546], [4.685, 8.005, 10.262], [8.721, 9.464, 22.524], [5.221, 6.742, 22.723], [1.722, 8.216, 24.109], [7.08, 1.658, 16.424], [3.463, 1.82, 24.533], [10.468, 0.379, 23.003], [5.214, 4.212, 22.526], [10.468, 5.628, 23.01], [8.672, 5.052, 18.853], [5.223, 8.215, 24.113], [2.29, 2.576, 19.856], [6.74, 6.342, 16.861], [6.969, 0.378, 23.01], [10.051, 8.145, 20.683], [6.967, 1.817, 24.538], [3.184, 8.016, 16.956], [10.471, 9.511, 24.476], [1.719, 6.741, 22.721], [8.941, 7.099, 15.514], [8.536, 3.877, 20.51], [1.718, 1.492, 22.717], [3.929, 1.508, 15.923], [8.715, 2.964, 24.114], [1.65, 8.352, 20.541], [3.967, 0.338, 20.875], [2.648, 2.112, 12.217], [5.432, 0.691, 16.912], [1.414, 6.528, 15.707], [1.716, 2.963, 24.11], [6.974, 9.511, 24.486], [1.508, 6.709, 19.291], [7.022, 2.784, 19.854], [3.471, 7.071, 24.533], [1.557, 9.771, 19.244], [1.252, 1.513, 17.515], [5.348, 1.511, 20.05], [0.899, 1.182, 19.477], [2.257, 6.26, 17.518], [10.468, 1.816, 24.534], [3.469, 5.628, 23.008], [8.72, 6.742, 22.722], [2.767, 2.68, 17.264], [1.512, 4.435, 20.15], [8.718, 1.494, 22.721], [8.685, 6.799, 19.987], [8.673, 8.347, 18.523], [3.473, 9.514, 24.484], [10.472, 7.069, 24.537], [10.172, 2.922, 19.756], [8.68, 9.742, 20.301], [5.226, 9.462, 22.528], [5.219, 1.49, 22.724], [7.253, 5.548, 20.906], [8.722, 8.215, 24.111], [6.968, 5.627, 23.011], [10.267, 5.386, 20.905], [7.259, 8.21, 20.602], [3.468, 0.378, 23.007], [6.959, 4.26, 24.487], [1.725, 9.463, 22.523], [4.591, 2.242, 18.318], [5.215, 2.966, 24.112], [6.904, 0.269, 20.888], [10.274, 0.355, 20.97], [5.278, 8.997, 20.451], [8.71, 4.214, 22.529], [6.973, 7.068, 24.538], [1.716, 4.212, 22.527], [5.172, 7.574, 16.972], [10.461, 4.26, 24.483], [3.464, 4.263, 24.484], [9.345, 0.424, 18.544], [6.986, 6.103, 14.284], [8.62, 9.946, 15.452], [8.811, 2.846, 17.524], [1.66, 4.362, 18.07], [5.317, 7.467, 18.991], [3.939, 2.901, 13.677], [3.32, 5.224, 20.724], [0.385, 4.258, 14.854], [9.891, 2.274, 15.421], [4.112, 5.555, 17.571], [4.878, 4.924, 13.032], [5.121, 5.343, 19.535], [8.297, 1.348, 14.464], [2.267, 3.55, 15.486], [2.601, 7.966, 14.739], [4.54, 6.935, 14.851], [8.274, 8.31, 13.804], [9.885, 9.377, 17.162], [3.574, 8.096, 20.832], [5.672, 9.335, 16.209]]}, "structure_after_r2SCAN": {"cell_angstrom": [10.5, 10.5, 30.0], "elements": "O Si O O Si O O O Si O O O Si Si O O Si O O Si Si Si O O O O O O O Si Si O O Si O Si Si O Si O O O O O O O Si O O Si O Si O Si O Si O O O Si O O O Si O O Si Si O O O O O O Hf O O Hf O Hf O Hf O O Hf O O O O O O Hf O O Hf Hf O O Hf O Hf O O O O O O Hf Hf Hf O Hf O Hf Hf O Hf O O O O Hf O O O Hf Hf O O Hf O O O Hf O O Hf O O O Hf O O O O O La O O Bi O Bi O O O Bi Bi O Bi O La Bi O O", "tags": "11101001111001111000000001101101110011010000100011111010011010010000101122212222121121212211212111112211211111222112112211221221122212111222122111111111111111111111", "positions_angstrom": [[-0.104, 8.348, 12.678], [5.642, 6.379, 13.685], [5.942, 6.114, 9.368], [5.727, 4.44, 7.55], [0.786, 7.101, 12.103], [9.86, 3.636, 6.15], [4.069, 10.345, 7.888], [8.817, 4.993, 15.799], [10.318, 9.793, 11.887], [6.896, 3.832, 9.903], [5.791, 7.618, 12.583], [3.89, 1.062, 5.546], [5.192, 7.603, 6.334], [6.032, 1.025, 11.334], [0.896, 4.705, 10.178], [3.178, 5.882, 9.476], [1.554, 6.047, 9.525], [2.062, 2.992, 5.898], [9.553, 6.292, 6.308], [6.739, 4.906, 8.707], [4.602, 10.347, 6.343], [10.162, 10.208, 6.776], [0.714, 2.523, 8.086], [4.682, 3.587, 5.462], [3.867, 2.398, 7.804], [7.454, 7.89, 10.591], [1.382, 10.084, 11.59], [0.279, 1.008, 5.978], [8.87, 2.242, 9.175], [8.497, 8.655, 9.598], [3.622, 2.554, 6.185], [1.181, 7.279, 10.524], [5.356, 1.572, 12.659], [5.979, 8.33, 11.148], [6.201, 0.14, 6.511], [4.479, 6.776, 9.178], [8.047, 6.384, 15.718], [0.551, 1.665, 10.536], [4.22, 1.172, 8.83], [0.862, 3.71, 12.753], [7.399, 4.626, 5.574], [4.439, 8.884, 5.636], [8.222, 4.952, 8.021], [5.248, 6.187, 5.539], [5.492, 1.309, 9.8], [1.017, 6.368, 8.015], [5.783, 4.693, 5.957], [9.318, 7.638, 8.643], [5.798, 10.728, 18.546], [10.56, 4.422, 11.568], [2.961, 0.981, 9.851], [1.977, 1.046, 11.125], [2.088, 6.815, 12.986], [8.778, 4.847, 6.474], [6.158, 9.902, 11.512], [7.301, 9.563, 7.013], [8.658, 9.953, 6.235], [9.446, 0.168, 12.89], [10.19, 5.905, 12.168], [10.303, 7.266, 7.399], [7.519, 1.685, 11.32], [10.142, 0.188, 8.33], [4.367, 7.405, 7.704], [8.094, 2.89, 10.424], [7.586, 9.566, 8.616], [0.325, 8.695, 6.745], [10.347, 1.604, 9.097], [0.586, 2.57, 6.47], [9.126, 3.73, 11.324], [6.732, 8.081, 6.611], [9.46, 9.524, 10.541], [4.683, 8.029, 10.228], [8.943, 9.899, 22.336], [5.444, 7.176, 22.535], [1.944, 8.65, 23.921], [7.247, 2.11, 16.163], [3.685, 2.255, 24.345], [10.69, 0.814, 22.815], [5.437, 4.647, 22.339], [10.69, 6.063, 22.822], [8.931, 5.464, 18.689], [5.446, 8.65, 23.926], [2.584, 3.016, 19.565], [6.902, 6.614, 16.817], [7.191, 0.812, 22.822], [10.278, 8.562, 20.556], [7.189, 2.252, 24.35], [3.413, 8.448, 16.779], [10.694, 9.946, 24.288], [1.941, 7.176, 22.533], [8.984, 7.712, 15.55], [8.781, 4.291, 20.342], [1.94, 1.926, 22.529], [4.158, 1.847, 15.636], [8.938, 3.399, 23.926], [1.866, 8.776, 20.407], [4.233, 0.787, 20.642], [2.604, 1.722, 12.391], [5.679, 1.038, 16.626], [1.51, 6.98, 15.666], [1.938, 3.398, 23.922], [7.197, 9.946, 24.298], [1.693, 7.107, 19.18], [7.31, 3.184, 19.578], [3.693, 7.506, 24.345], [1.756, 10.158, 19.069], [1.551, 1.868, 17.34], [5.622, 1.892, 19.77], [1.154, 1.598, 19.298], [2.448, 6.72, 17.411], [10.69, 2.251, 24.346], [3.691, 6.063, 22.82], [8.942, 7.176, 22.534], [2.999, 3.113, 17.156], [1.719, 4.867, 19.965], [8.94, 1.929, 22.533], [8.923, 7.224, 19.826], [8.955, 8.791, 18.387], [3.696, 9.948, 24.297], [10.695, 7.504, 24.349], [10.456, 3.354, 19.606], [8.93, 10.167, 20.124], [5.449, 9.897, 22.34], [5.441, 1.925, 22.536], [7.48, 5.948, 20.714], [8.944, 8.65, 23.923], [7.19, 6.062, 22.823], [10.476, 5.808, 20.73], [7.493, 8.629, 20.428], [3.69, 0.812, 22.819], [7.181, 4.694, 24.3], [1.947, 9.897, 22.336], [4.87, 2.582, 18.016], [5.438, 3.4, 23.925], [7.133, 0.688, 20.673], [10.521, 0.779, 20.789], [5.52, 9.412, 20.268], [8.932, 4.649, 22.342], [7.195, 7.502, 24.351], [1.938, 4.647, 22.339], [5.368, 7.922, 16.828], [10.683, 4.694, 24.296], [3.686, 4.697, 24.297], [9.634, 0.87, 18.377], [7.188, 6.498, 14.272], [8.885, 10.55, 15.46], [8.98, 3.282, 17.388], [1.872, 4.798, 17.887], [5.534, 7.86, 18.843], [3.925, 2.941, 13.59], [3.54, 5.663, 20.547], [0.648, 4.656, 14.688], [10.186, 2.736, 15.358], [4.296, 5.983, 17.46], [5.187, 4.969, 13.197], [5.347, 5.734, 19.381], [8.652, 1.842, 14.3], [2.515, 3.943, 15.374], [2.765, 8.198, 14.527], [4.679, 7.125, 14.827], [7.95, 8.953, 14.032], [10.198, 9.798, 17.018], [3.797, 8.544, 20.651], [6.033, 9.627, 15.883]]}, "run_times": ["melt and quench of 2 cells with the learned potential PET-MAD, 64 runs (164 atoms): 2,636 to 8,797 s each on 4 vCPUs (AMD EPYC, Intel Xeon).", "r²SCAN relaxation, 127 runs (164 atoms): 116 to 1,249 s each on 16 vCPUs (AMD EPYC, Intel Xeon).", "HSE06 single point, 4 runs (164 atoms): 659 to 1,110 s each on 16 vCPUs (Intel Xeon)."]}